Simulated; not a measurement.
{"formula": "Mn(AsF6)2", "space_group": "I-42d", "property": "Raman spectrum", "method": {"name": "harmonic modes at Γ, from force constants by displacements in r²SCAN+U, and Born charges and Raman tensors by perturbation theory in PBEsol, with Placzek's formula for a powder's areas at 532 nm and 300 K, off resonance", "program": "The DFT code, with our own scripts for the modes, their symmetries and their areas", "known_error": "In our tests on 11 magnets with a gap, ten of them with a U, half of 62 measured Raman lines were met within 1.2%, and nine in ten within 3.8%."}, "notes": ["Strongest means of largest area. Widths aren't calculated, and a narrow line may stand taller.", "At third order the DFT code takes a magnet only in a GGA without a U, whose gap is usually far too narrow, and the response may then be several times too large. So the lines' areas, the permittivity and any longitudinal frequency are unsettled, and nothing that rests on them counts as a value.", "Only a few kinds of bond are examined in naming a mode's motion, so it may also stretch others.", "Scattering by magnons is left out.", "The remaining notes are on the crystal's structure and ground state.", "In our tests on five chlorides and bromides, the gap in r²SCAN with a U was up to 1.5 eV too narrow. We have tested no fluoride, whose gap may be several eV too narrow.", "r²SCAN+U can choose the wrong magnetic order, or give one to a crystal that really has none."], "caution": "Some of these results are doubtful; see the notes after them.", "structure": {"cell": {"a": 7.496, "c": 15.316}, "sites": [["Mn", "4a", 0, 0, 0], ["As", "8c", 0, 0, 0.2185], ["F", "16e", 0.0405, 0.1514, 0.8672], ["F", "16e", 0.0445, 0.1605, 0.7068], ["F", "16e", 0.0634, 0.2287, 0.2158]], "relaxed_in": "r²SCAN+U (U = 1.7 eV on Mn)", "starting_structure": "a measured one from the Crystallography Open Database"}, "values": {"lines_allowed_by_symmetry": 54, "strongest_line_cm-1": null, "strongest_line_percent_of_area": null, "strongest_line_efficiency_1e-9_per_cm_per_sr": null, "total_efficiency_1e-9_per_cm_per_sr": null, "lines": [{"frequency_cm-1": 35, "symmetry": "E", "area_percent_of_strongest": null, "kinetic_energy_and_motion": "F 75%, As 25%; shifts AsF₆ groups"}, {"frequency_cm-1": 47, "symmetry": "E", "area_percent_of_strongest": null, "kinetic_energy_and_motion": "F 52%, As 40%; shifts AsF₆ groups"}, {"frequency_cm-1": 63, "symmetry": "E", "area_percent_of_strongest": null, "kinetic_energy_and_motion": "F 98%; turns AsF₆ groups"}, {"frequency_cm-1": 75, "symmetry": "E", "area_percent_of_strongest": null, "kinetic_energy_and_motion": "F 69%, As 22%"}, {"frequency_cm-1": 76, "symmetry": "B1", "area_percent_of_strongest": null, "kinetic_energy_and_motion": "F 92%; turns AsF₆ groups"}, {"frequency_cm-1": 77, "symmetry": "E", "area_percent_of_strongest": null, "kinetic_energy_and_motion": "F 61%, As 27%; shifts AsF₆ groups"}, {"frequency_cm-1": 90, "symmetry": "A1", "area_percent_of_strongest": null, "kinetic_energy_and_motion": "F 70%, As 30%; shifts AsF₆ groups"}, {"frequency_cm-1": 94, "symmetry": "A1", "area_percent_of_strongest": null, "kinetic_energy_and_motion": "F 91%; turns AsF₆ groups"}, {"frequency_cm-1": 103, "symmetry": "B2", "area_percent_of_strongest": null, "kinetic_energy_and_motion": "F 95%; turns AsF₆ groups"}, {"frequency_cm-1": 107, "symmetry": "B1", "area_percent_of_strongest": null, "kinetic_energy_and_motion": "F 47%, As 36%, Mn 17%; shifts AsF₆ groups"}, {"frequency_cm-1": 113, "symmetry": "E", "area_percent_of_strongest": null, "kinetic_energy_and_motion": "F 84%; turns AsF₆ groups"}, {"frequency_cm-1": 117, "symmetry": "E", "area_percent_of_strongest": null, "kinetic_energy_and_motion": "F 85%; turns AsF₆ groups"}, {"frequency_cm-1": 161, "symmetry": "B2", "area_percent_of_strongest": null, "kinetic_energy_and_motion": "Mn 80%, F 18%; stretches Mn–F"}, {"frequency_cm-1": 171, "symmetry": "B1", "area_percent_of_strongest": null, "kinetic_energy_and_motion": "Mn 71%, F 25%; stretches Mn–F"}, {"frequency_cm-1": 177, "symmetry": "E", "area_percent_of_strongest": null, "kinetic_energy_and_motion": "Mn 49%, F 46%"}, {"frequency_cm-1": 185, "symmetry": "E", "area_percent_of_strongest": null, "kinetic_energy_and_motion": "Mn 52%, F 45%"}, {"frequency_cm-1": 225, "symmetry": "B1", "area_percent_of_strongest": null, "kinetic_energy_and_motion": "F 100%; bends AsF₆ groups"}, {"frequency_cm-1": 226, "symmetry": "B2", "area_percent_of_strongest": null, "kinetic_energy_and_motion": "F 100%; bends AsF₆ groups"}, {"frequency_cm-1": 230, "symmetry": "A1", "area_percent_of_strongest": null, "kinetic_energy_and_motion": "F 100%; bends AsF₆ groups"}, {"frequency_cm-1": 245, "symmetry": "E", "area_percent_of_strongest": null, "kinetic_energy_and_motion": "F 91%; bends AsF₆ groups"}, {"frequency_cm-1": 255, "symmetry": "B2", "area_percent_of_strongest": null, "kinetic_energy_and_motion": "F 99%; bends AsF₆ groups"}, {"frequency_cm-1": 262, "symmetry": "B1", "area_percent_of_strongest": null, "kinetic_energy_and_motion": "F 97%; bends AsF₆ groups"}, {"frequency_cm-1": 264, "symmetry": "E", "area_percent_of_strongest": null, "kinetic_energy_and_motion": "F 93%; bends AsF₆ groups"}, {"frequency_cm-1": 268, "symmetry": "A1", "area_percent_of_strongest": null, "kinetic_energy_and_motion": "F 100%; bends AsF₆ groups"}, {"frequency_cm-1": 340, "symmetry": "E", "area_percent_of_strongest": null, "kinetic_energy_and_motion": "F 99%; bends AsF₆ groups"}, {"frequency_cm-1": 344, "symmetry": "B2", "area_percent_of_strongest": null, "kinetic_energy_and_motion": "F 99%; bends AsF₆ groups"}, {"frequency_cm-1": 348, "symmetry": "A1", "area_percent_of_strongest": null, "kinetic_energy_and_motion": "F 100%; bends AsF₆ groups"}, {"frequency_cm-1": 355, "symmetry": "E", "area_percent_of_strongest": null, "kinetic_energy_and_motion": "F 95%; bends AsF₆ groups"}, {"frequency_cm-1": 356, "symmetry": "B1", "area_percent_of_strongest": null, "kinetic_energy_and_motion": "F 100%; bends AsF₆ groups"}, {"frequency_cm-1": 361, "symmetry": "B2", "area_percent_of_strongest": null, "kinetic_energy_and_motion": "F 72%, As 27%; bends AsF₆ groups"}, {"frequency_cm-1": 367, "symmetry": "A1", "area_percent_of_strongest": null, "kinetic_energy_and_motion": "F 77%, As 23%; bends AsF₆ groups"}, {"frequency_cm-1": 371, "symmetry": "E", "area_percent_of_strongest": null, "kinetic_energy_and_motion": "F 61%, As 37%; bends AsF₆ groups"}, {"frequency_cm-1": 379, "symmetry": "B1", "area_percent_of_strongest": null, "kinetic_energy_and_motion": "F 92%; bends AsF₆ groups"}, {"frequency_cm-1": 385, "symmetry": "E", "area_percent_of_strongest": null, "kinetic_energy_and_motion": "F 75%, As 24%; bends AsF₆ groups"}, {"frequency_cm-1": 395, "symmetry": "A1", "area_percent_of_strongest": null, "kinetic_energy_and_motion": "F 91%; bends AsF₆ groups"}, {"frequency_cm-1": 403, "symmetry": "B2", "area_percent_of_strongest": null, "kinetic_energy_and_motion": "F 92%; bends AsF₆ groups"}, {"frequency_cm-1": 403, "symmetry": "E", "area_percent_of_strongest": null, "kinetic_energy_and_motion": "F 63%, As 32%; bends AsF₆ groups"}, {"frequency_cm-1": 408, "symmetry": "B1", "area_percent_of_strongest": null, "kinetic_energy_and_motion": "F 80%, As 19%; bends AsF₆ groups"}, {"frequency_cm-1": 414, "symmetry": "E", "area_percent_of_strongest": null, "kinetic_energy_and_motion": "F 63%, As 30%; bends AsF₆ groups"}, {"frequency_cm-1": 527, "symmetry": "B1", "area_percent_of_strongest": null, "kinetic_energy_and_motion": "F 100%; stretches As–F antisymmetrically"}, {"frequency_cm-1": 528, "symmetry": "B2", "area_percent_of_strongest": null, "kinetic_energy_and_motion": "F 100%; stretches As–F antisymmetrically"}, {"frequency_cm-1": 542, "symmetry": "A1", "area_percent_of_strongest": null, "kinetic_energy_and_motion": "F 100%; stretches As–F antisymmetrically"}, {"frequency_cm-1": 552, "symmetry": "E", "area_percent_of_strongest": null, "kinetic_energy_and_motion": "F 95%; stretches As–F antisymmetrically"}, {"frequency_cm-1": 556, "symmetry": "E", "area_percent_of_strongest": null, "kinetic_energy_and_motion": "F 95%; stretches As–F antisymmetrically"}, {"frequency_cm-1": 595, "symmetry": "E", "area_percent_of_strongest": null, "kinetic_energy_and_motion": "F 80%, As 20%; stretches As–F antisymmetrically"}, {"frequency_cm-1": 602, "symmetry": "E", "area_percent_of_strongest": null, "kinetic_energy_and_motion": "F 75%, As 25%; stretches As–F antisymmetrically"}, {"frequency_cm-1": 649, "symmetry": "B2", "area_percent_of_strongest": null, "kinetic_energy_and_motion": "F 93%; stretches As–F"}, {"frequency_cm-1": 654, "symmetry": "B1", "area_percent_of_strongest": null, "kinetic_energy_and_motion": "F 94%; stretches As–F"}, {"frequency_cm-1": 659, "symmetry": "A1", "area_percent_of_strongest": null, "kinetic_energy_and_motion": "F 95%; stretches As–F"}, {"frequency_cm-1": 741, "symmetry": "B2", "area_percent_of_strongest": null, "kinetic_energy_and_motion": "F 80%, As 20%; stretches As–F antisymmetrically"}, {"frequency_cm-1": 747, "symmetry": "E", "area_percent_of_strongest": null, "kinetic_energy_and_motion": "F 72%, As 27%; stretches As–F antisymmetrically"}, {"frequency_cm-1": 752, "symmetry": "A1", "area_percent_of_strongest": null, "kinetic_energy_and_motion": "F 78%, As 22%; stretches As–F antisymmetrically"}, {"frequency_cm-1": 755, "symmetry": "E", "area_percent_of_strongest": null, "kinetic_energy_and_motion": "F 74%, As 26%; stretches As–F antisymmetrically"}, {"frequency_cm-1": 764, "symmetry": "B1", "area_percent_of_strongest": null, "kinetic_energy_and_motion": "F 74%, As 25%; stretches As–F antisymmetrically"}], "optical_modes_by_where_symmetry_allows_them": {"Raman": "10A1 + 11B1", "Raman and infrared": "10B2 + 23E", "neither Raman nor infrared": "10A2"}, "mean_electronic_permittivity_in_PBEsol": null}, "ground_state": {"method": "r²SCAN+U", "program": "dft", "energy_above_hull_meV_per_atom": 0, "magnetic_order": "antiferromagnetic", "kind_of_order_is_decided_in_this_method": false}, "notes_on_the_results": {"notes": ["Its lines under 50 cm⁻¹ aren't counted among the strongest, in the shares or in the efficiencies. They lie close to the laser's own line, and their areas go nearly as the inverse square of an unsure frequency. As calculated, and in percent of the strongest line above 50 cm⁻¹, those areas are 2 at 35 and under 1 at 47 cm⁻¹.", "By the unsettled areas, the line of largest area above 50 cm⁻¹, at 659 cm⁻¹ and of symmetry A1, has an efficiency of 156 × 10⁻⁹ per cm and steradian, and 55% of the area of all the transverse lines above 50 cm⁻¹. Together, they have 285 × 10⁻⁹ per cm and steradian.", "In the vibration at 659 cm⁻¹, with the largest move of an atom taken as 0.1 Å, the first-order changes of length include +0.02 to +0.12 Å for As–F (1.69 to 1.78 Å long, and changing most at 1.76) and −0.06 to −0.03 Å for Mn–F (2.15 to 2.35 Å long, and changing most at 2.15).", "For the three strongest lines above 50 cm⁻¹ by the unsettled areas, the sites with at least 15% of the kinetic energy are: F1 (60%) and F3 (28%) in the A1 line at 659 cm⁻¹; F2 (75%) and As (22%) in the A1 line at 752 cm⁻¹; F1 (67%) and F3 (17%) in the B1 line at 654 cm⁻¹. An element's sites are numbered in the structure's order.", "Polar modes are given at their transverse frequencies, with only the Raman area that is scattered within about 15 cm⁻¹ of those. Their longitudinal and oblique waves scatter at other frequencies, up to 776 cm⁻¹, and are left out of the lines, the total and the shares.", "In its harmonic spectrum, by frozen waves, a mode at Γ or on the zone's boundary is too soft, beside the calculation's noise, to be sure of its frequency or that it's real.", "The remaining notes are on the crystal's structure and ground state.", "The magnetic order is undecided, since the lowest states are too close to rank with confidence.", "The gap depends on the order: in r²SCAN+U and on the same k-points, another state, with a net moment of 5.0 μB per formula unit, has a gap that is 0.16 eV narrower."]}, "run_times": {"this_property": ["r²SCAN+U finite-difference Γ-point phonons with their ground state (30 atoms, 3×3×3 k-mesh, spin-polarised): 41 min on 16 vCPUs (AMD EPYC).", "PBEsol single point, 2 runs (30 atoms, 3×3×3 k-mesh, spin-polarised): 20 to 23 s each on 4 vCPUs (AMD EPYC).", "PBEsol single point (30 atoms, 5×5×5 k-mesh, spin-polarised): 17 s on 16 vCPUs (AMD EPYC).", "PBEsol DFPT Raman tensors and χ⁽²⁾ with their ground state (30 atoms, 9 k-points, 16-point k-mesh for the field's response in a reduced basis, spin-polarised): 33 min on 16 vCPUs (AMD EPYC).", "PBEsol DFPT permittivity and Born charges with their ground state (30 atoms, 3×3×3 k-mesh, further k-points of its own for the field's response, spin-polarised): 38 s on 16 vCPUs (AMD EPYC).", "PBEsol single point with band energies, 2 runs (30 atoms, 5×5×5 k-mesh, spin-polarised): 26 s (bands at 12 k-points) and 56 s (bands at 51 k-points) on 16 vCPUs (AMD EPYC).", "Together these used 20 vCPU-hours."]}}